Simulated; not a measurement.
{"formula": "YAm3Ti4O12", "space_group": "P1", "property": "orbital make-up of the electronic states", "method": {"name": "r²SCAN+U (U = 1.4 eV on Ti), with Löwdin's projections of the states", "program": "our DFT code", "known_error": "In our tests on eleven compounds of Cr to Ni, VASP's U, which acts on other orbitals than our DFT code's, gave the d states 1 to 9 points more of the valence edge, in one made the lowest empty state another band's, and moved the d states' centre up by up to 0.4 eV and the anion's p down by up to 0.6 in the five where those were compared, while another choice of orbitals often changes a share by 10 to 60% of itself."}, "notes": ["Our DFT code projects the states on free atoms' orbitals, made orthogonal by Löwdin's method, and our own script averages over energy, so counts and shares are approximate.", "A shell's centre is the mean energy of the middle 80% of its filled states, over all its element's atoms, and its marks are the means around their 10% and 90% points. Its count includes its share of the bonds, so a formally empty shell has one too.", "What a shell has below the lowest energy that is counted, as in the 2s bands of N, O and F, is left out, so its count can be short.", "Energies are from the Fermi level, and states are counted down to −12 eV. A shell may have gaps between its marks, so its centre is a mean and needn't be a level. Weight in a distant band can pull a mark far out, and the centre too.", "The U lowers the filled states of the shell that it acts on and raises the empty ones, so these figures depend on its size.", "In reality the 5f states of Am are much changed by spin–orbit coupling and by correlation, which are left out, so their figures are only a rough guide.", "Densities of states are of both spins, and are converged to about 5%, except beside narrow peaks and in dips. Those at the Fermi level are averaged over about 0.1 eV, so beside a steep edge they take in its tail.", "The rest of the states lies in shells that aren't named, such as most elements' outer s, or in no orbital, as between the atoms. Most metals' empty p shells aren't projected on, so their neighbours' counts and shares take in part of that weight.", "The d shells of Y and Am are wide enough to take in part of the neighbours' states, so their weight in the filled states and at the Fermi level can be too high.", "The remaining notes are on the crystal's structure and ground state.", "Nearly all the compounds of Am from which the hull is built are copies of like elements' compounds, so a missing competing phase is likelier than usual.", "A partly filled 5f shell has several states in r²SCAN, and a calculation can end in one that is up to 0.1 eV per atom above the lowest, with another gap and another ranking of the magnetic orders. An order of the 5f electrons can distort a crystal far more here than it really does: in our tests it strained a cubic one by 3.5%. In our tests against measurement, r²SCAN bound trivalent americium too weakly, by about 0.8 eV for each Am atom, and tetravalent by 0.4. So it can make americium divalent where it really isn't.", "The ground state's moments on americium are the spins alone, without the orbital moments that spin–orbit coupling brings. In trivalent americium, the usual kind, the orbital moment cancels the spin, so americium may really have no moment.", "r²SCAN puts the filled 5f levels of americium too high and the empty ones too low, which can close a gap, and then makes its magnetic order unreliable.", "r²SCAN+U can choose the wrong magnetic order, or give one to a crystal that really has none."], "caution": "The crystal's structure or ground state is in some doubt; see the notes after the results.", "values": {"filled_shells": {"Y 4d": {"electrons_per_atom": 1.1, "centre_eV": -5.98, "lower_mark_eV": -7.4, "upper_mark_eV": -4.1}, "Am 6d": {"electrons_per_atom": 1.0, "centre_eV": -5.89, "lower_mark_eV": -7.3, "upper_mark_eV": -3.2}, "Am 5f": {"electrons_per_atom": 6.6, "centre_eV": -0.42, "lower_mark_eV": -1.3, "upper_mark_eV": -0.2}, "Ti 3d": {"electrons_per_atom": 2.0, "centre_eV": -5.12, "lower_mark_eV": -7.2, "upper_mark_eV": -0.5}, "O 2p": {"electrons_per_atom": 4.9, "centre_eV": -5.5, "lower_mark_eV": -7.1, "upper_mark_eV": -4.0}}, "mean_states_per_eV_per_atom_in_ranges_from_the_fermi_level": {"−1.5 to 0 eV": 0.73, "−0.3 to 0 eV": 0.82, "0 to 0.3 eV": 0.12, "0 to 1.5 eV": 0.59}, "shares_at_the_fermi_level_percent": {"Am 5f": 79, "Ti 3d": 14, "O 2p": 5, "Am 6d": 1, "the rest": 1}}, "structure": {"cell": {"a": 5.497, "b": 5.563, "c": 7.778, "alpha": 90.19, "beta": 90, "gamma": 90.02}, "sites": [["Y", "1a", 0, 0, 0], ["Am", "1a", 0.021, 0.8913, 0.4979], ["Am", "1a", 0.4944, 0.3818, 0.4974], ["Am", "1a", 0.5203, 0.4923, 0.9961], ["Ti", "1a", 0.0107, 0.4421, 0.2477], ["Ti", "1a", 0.0117, 0.4419, 0.7476], ["Ti", "1a", 0.5095, 0.9376, 0.2459], ["Ti", "1a", 0.5103, 0.9378, 0.7483], ["O", "1a", 0.0868, 0.4083, 0.9966], ["O", "1a", 0.2108, 0.1497, 0.2808], ["O", "1a", 0.2204, 0.1537, 0.711], ["O", "1a", 0.2974, 0.6435, 0.2878], ["O", "1a", 0.2973, 0.6489, 0.7073], ["O", "1a", 0.4051, 0.9283, 0.9935], ["O", "1a", 0.5829, 0.9404, 0.5018], ["O", "1a", 0.7308, 0.2235, 0.1982], ["O", "1a", 0.7325, 0.2178, 0.7965], ["O", "1a", 0.8103, 0.7351, 0.8031], ["O", "1a", 0.8163, 0.7361, 0.1932], ["O", "1a", 0.9298, 0.4512, 0.4983]], "relaxed_in": "r²SCAN+U (U = 1.4 eV on Ti)", "starting_structure": "a guess, made by putting other elements into another crystal's structure, with its cell estimated from like compounds, by learned potentials and a fit to DFT's volumes"}, "ground_state": {"method": "r²SCAN+U", "program": "our DFT code", "energy_above_hull_meV_per_atom": 16, "magnetic_order": "ferrimagnetic", "kind_of_order_is_decided_in_this_method": false}, "notes_on_the_results": {"notes": ["Within 1.5 eV of the Fermi level the density of states, per eV and atom and averaged over about 0.1 eV, is highest (2.66) at −0.40 eV. It stays above half of that from −0.58 to −0.23 eV. Unaveraged, it is under 0.002, as in a gap or a very light band, from about −3.63 to −1.08 eV.", "The remaining notes are on the crystal's structure and ground state.", "The crystal's relaxation began in space group Pm with 20 atoms in the primitive cell, and didn't keep that symmetry.", "The magnetic order is undecided, since the lowest states are too close to rank with confidence.", "The electrons with a U may settle in several states, and this is the lowest that a search found in this cell.", "The crystal comes out as a metal with its U, which suits insulators: a U favours moments, and an order of charges or orbitals that would open a gap can be missed.", "Spin–orbit coupling takes the ground state's density of states at the Fermi level from 0.07 to 0.46 per eV per atom."]}, "run_times": {"this_property": ["Our DFT code, r²SCAN+U single point with density of states (20 atoms, 245 k-points, 1,296-point k-mesh for the density of states, spin-polarised): 19 min on 16 vCPUs (Intel Xeon)."]}}